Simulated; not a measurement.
{"formula": "Nb15W", "space_group": "Cmmm", "property": "electric field gradients and quadrupole couplings", "method": {"name": "r²SCAN", "program": "dft", "known_error": "In our tests on 74 crystals, 83 quadrupole couplings of various elements lay typically 10% from the measured ones, and within 25% four times in five, though small ones can be far off."}, "notes": ["Spin–orbit coupling is left out, which can move the gradients at and beside W. In our tests it moved some heavy elements' by next to nothing, and Bi's in Bi₂Se₃ by over half."], "caution": "Some of these results are doubtful; see the notes after them.", "values": {"sites": null}, "structure": {"cell": {"a": 6.582, "b": 9.308, "c": 9.327}, "sites": [["Nb", "2a", 0, 0, 0], ["Nb", "2b", 0.5, 0, 0], ["Nb", "2c", 0.5, 0, 0.5], ["Nb", "4e", 0.25, 0.25, 0], ["Nb", "4f", 0.25, 0.25, 0.5], ["Nb", "8n", 0, 0.2499, 0.2497], ["Nb", "8o", 0.2474, 0, 0.2554], ["W", "2d", 0, 0, 0.5]], "relaxed_in": "r²SCAN", "starting_structure": "a guess, made by putting other elements into another crystal's structure, and relaxing or resizing it with learned potentials"}, "ground_state": {"method": "r²SCAN", "program": "dft", "energy_above_hull_meV_per_atom": 5, "magnetic_order": "none"}, "notes_on_the_results": {"notes": ["The gradients are for atoms at rest. Vzz is the tensor's principal value of largest size, in 10²¹ V/m², and η its asymmetry. C_Q is the size of eQVzz/h, for ⁹³Nb, which has spin 9/2 and Q = −320 mb (Stone, IAEA, INDC(NDS)-0833, 2021). A site's number counts its element's sites in the structure's order. None is given as a value, since a gradient at Nb didn't settle.", "At Nb1, Vzz = −1.05 along c and η = 0.21, so ⁹³Nb has C_Q = 8.15 MHz and its highest NQR line at 1.35 MHz. A coarser mesh of k-points changes it by 15%.", "The gradient at Nb2 didn't settle, since its Vzz of about −0.80 changes by 0.25 on a coarser mesh of k-points.", "At Nb3, Vzz = +1.52 along c and η = 0.27, so ⁹³Nb has C_Q = 11.8 MHz and its highest NQR line at 1.95 MHz. A coarser mesh of k-points changes it by 9%.", "At Nb4, Vzz = +0.63 along b and η = 0.09, so ⁹³Nb has C_Q = 4.86 MHz and its highest NQR line at 0.810 MHz. A coarser mesh of k-points changes it by 16%.", "At Nb5, Vzz = −4.36 towards a neighbouring W and η = 0.05, so ⁹³Nb has C_Q = 33.7 MHz and its highest NQR line at 5.62 MHz.", "The gradient at Nb6 didn't settle, since its Vzz of about −0.21 changes by 0.10 on a coarser mesh of k-points.", "At Nb7, Vzz = −2.21 along its bonds to Nb and W and η = 0.00, so ⁹³Nb has C_Q = 17.1 MHz and its highest NQR line at 2.85 MHz.", "By Löwdin's projections, Nb3's d orbitals hold 4.36 electrons, and dxy + dx²−y² − (dxz + dyz)/2 − dz² is −0.02, with z along the axis of Vzz; Nb5's d orbitals hold 4.32 electrons, and dxy + dx²−y² − (dxz + dyz)/2 − dz² is +0.02, with z along the axis of Vzz; Nb7's d orbitals hold 4.34 electrons, and dxy + dx²−y² − (dxz + dyz)/2 − dz² is +0.01, with z along the axis of Vzz. These counts move charge from anions to cations, so they compare only between sites with like neighbours, and to about 0.03 electron. A positive imbalance makes Vzz more positive, but uneven p orbitals, which aren't counted, often outweigh it.", "Vzz at other sites: W −2.15.", "At another element's site that isn't called unsure, a coarser mesh of k-points may change the gradient by up to a quarter, or by 0.04 × 10²¹ V/m² where it is small."]}, "run_times": {"this_property": ["r²SCAN single point with electric field gradients, 2 runs (16 atoms): 9 s (360 k-points) and 15 s (847 k-points) on 16 vCPUs (AMD EPYC).", "r²SCAN single point (16 atoms, 800 k-points): 29 s on 16 vCPUs (AMD EPYC).", "Together these used 14 vCPU-minutes."]}}